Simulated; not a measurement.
{"series": "Ions by the loss of iBu from Si(iBu)X2, in the gas", "what_changes": "the ligand X", "about": "These values are gathered from the members' own records, and the series may have further members that aren't given here. A pair of members is compared in the methods that have both. The methods disagree on it if two put it in opposite orders, each by more than any stated margin, and it's otherwise too close to tell if one is within that margin. Signs are counted likewise. A percentage is null where the mean size is within the margin. Agreement between methods doesn't show that they're right.", "quantities": [{"quantity": "the threshold at 0 K of dissociative attachment, with the electron on what is lost, in eV", "methods_and_checks": ["A threshold is the least energy that an electron has to bring for the parts at rest, with no barrier or resonance calculated, and a negative one means that the step gives out energy. Single points in PySCF, in a triple-zeta basis with diffuse functions (quadruple zeta for CCSD(T)), on ωB97X-D3(BJ) structures, with a shared spin–orbit shift and, unless the value is vertical, zero-point energy. A member may never have been made. Each ion has the lowest form that any start reached. Other isomers weren't searched for, and may lie lower. Thresholds of attachment aren't checked against measurements."], "members": [{"member": "e⁻ + SiH2(iBu) → SiH2 + iBu⁻ (X = H)", "ωB97M-V": 2.46, "PBE0-D3(BJ)": 2.85, "r²SCAN-D4": 2.86, "B2GP-PLYP-D3(BJ)": 2.68, "CCSD(T)": 2.52}, {"member": "e⁻ + SiMe2(iBu) → SiMe2 + iBu⁻ (X = Me)", "ωB97M-V": 2.39, "PBE0-D3(BJ)": 2.76, "r²SCAN-D4": 2.75, "B2GP-PLYP-D3(BJ)": 2.6, "CCSD(T)": 2.45}, {"member": "e⁻ + Si(iBu)F2 → SiF2 + iBu⁻ (X = F)", "ωB97M-V": 1.43, "PBE0-D3(BJ)": 1.86, "r²SCAN-D4": 1.87, "B2GP-PLYP-D3(BJ)": 1.68, "CCSD(T)": 1.52}, {"member": "e⁻ + Si(iBu)Cl2 → SiCl2 + iBu⁻ (X = Cl)", "ωB97M-V": 1.75, "PBE0-D3(BJ)": 2.14, "r²SCAN-D4": 2.11, "B2GP-PLYP-D3(BJ)": 1.99, "CCSD(T)": 1.83}], "agreement": {"margin": 0.05, "all methods": {"on_each_member's_sign": {"agree": 4, "disagree": 0}, "on_each_pair's_order": {"agree": 6, "disagree": 0}}, "PBE0-D3(BJ) against ωB97M-V": {"on_each_member's_sign": {"agree": 4, "disagree": 0}, "on_each_pair's_order": {"agree": 6, "disagree": 0}, "mean_difference": 0.395, "mean_absolute_difference_as_percent_of_the_mean_size": 19.7, "mean_absolute_difference_in_changes_between_members_as_percent_of_their_mean_size": 4.8}, "r²SCAN-D4 against ωB97M-V": {"on_each_member's_sign": {"agree": 4, "disagree": 0}, "on_each_pair's_order": {"agree": 6, "disagree": 0}, "mean_difference": 0.39, "mean_absolute_difference_as_percent_of_the_mean_size": 19.4, "mean_absolute_difference_in_changes_between_members_as_percent_of_their_mean_size": 7.5}, "B2GP-PLYP-D3(BJ) against ωB97M-V": {"on_each_member's_sign": {"agree": 4, "disagree": 0}, "on_each_pair's_order": {"agree": 6, "disagree": 0}, "mean_difference": 0.23, "mean_absolute_difference_as_percent_of_the_mean_size": 11.5, "mean_absolute_difference_in_changes_between_members_as_percent_of_their_mean_size": 3.8}, "CCSD(T) against ωB97M-V": {"on_each_member's_sign": {"agree": 4, "disagree": 0}, "on_each_pair's_order": {"agree": 6, "disagree": 0}, "mean_difference": 0.0725, "mean_absolute_difference_as_percent_of_the_mean_size": 3.6, "mean_absolute_difference_in_changes_between_members_as_percent_of_their_mean_size": 2.9}}}, {"quantity": "the threshold at 0 K of dissociative ionisation, in eV", "methods_and_checks": ["A threshold is the least energy that an electron has to bring for the parts at rest, with no barrier or resonance calculated, and a negative one means that the step gives out energy. Single points in PySCF, in a triple-zeta basis with diffuse functions (quadruple zeta for CCSD(T)), on ωB97X-D3(BJ) structures, with a shared spin–orbit shift and, unless the value is vertical, zero-point energy. A member may never have been made. Each ion has the lowest form that any start reached. Other isomers weren't searched for, and may lie lower. The check that follows covers only the members that are marked as within it. On 16 measured thresholds of dissociative ionisation (of halomethanes, three hydrides and three carbonyls), ωB97M-V is off by a mean of 0.25 eV (2.1%), which passes the limit of 3% that was set beforehand, as do its trends."], "members": [{"member": "e⁻ + SiH2(iBu) → SiH2⁺ + iBu + 2 e⁻ (X = H)", "ωB97M-V": 11.57, "PBE0-D3(BJ)": 11.71, "r²SCAN-D4": 11.64, "B2GP-PLYP-D3(BJ)": 11.57, "CCSD(T)": 11.72}, {"member": "e⁻ + SiMe2(iBu) → SiMe2⁺ + iBu + 2 e⁻ (X = Me)", "ωB97M-V": 10.19, "PBE0-D3(BJ)": 10.26, "r²SCAN-D4": 10.14, "B2GP-PLYP-D3(BJ)": 10.23, "CCSD(T)": 10.4}, {"member": "e⁻ + Si(iBu)F2 → SiF2⁺ + iBu + 2 e⁻ (X = F)", "ωB97M-V": 12.29, "PBE0-D3(BJ)": 12.4, "r²SCAN-D4": 12.23, "B2GP-PLYP-D3(BJ)": 12.31, "CCSD(T)": 12.39}, {"member": "e⁻ + Si(iBu)Cl2 → SiCl2⁺ + iBu + 2 e⁻ (X = Cl)", "ωB97M-V": 11.44, "PBE0-D3(BJ)": 11.53, "r²SCAN-D4": 11.35, "B2GP-PLYP-D3(BJ)": 11.48, "CCSD(T)": 11.56}], "agreement": {"margin": 0.05, "all methods": {"on_each_member's_sign": {"agree": 4, "disagree": 0}, "on_each_pair's_order": {"agree": 6, "disagree": 0}}, "PBE0-D3(BJ) against ωB97M-V": {"on_each_member's_sign": {"agree": 4, "disagree": 0}, "on_each_pair's_order": {"agree": 6, "disagree": 0}, "mean_difference": 0.103, "mean_absolute_difference_as_percent_of_the_mean_size": 0.9, "mean_absolute_difference_in_changes_between_members_as_percent_of_their_mean_size": 3.6}, "r²SCAN-D4 against ωB97M-V": {"on_each_member's_sign": {"agree": 4, "disagree": 0}, "on_each_pair's_order": {"agree": 6, "disagree": 0}, "mean_difference": -0.0325, "mean_absolute_difference_as_percent_of_the_mean_size": 0.6, "mean_absolute_difference_in_changes_between_members_as_percent_of_their_mean_size": 7.6}, "B2GP-PLYP-D3(BJ) against ωB97M-V": {"on_each_member's_sign": {"agree": 4, "disagree": 0}, "on_each_pair's_order": {"agree": 6, "disagree": 0}, "mean_difference": 0.025, "mean_absolute_difference_as_percent_of_the_mean_size": 0.2, "mean_absolute_difference_in_changes_between_members_as_percent_of_their_mean_size": 2.2}, "CCSD(T) against ωB97M-V": {"on_each_member's_sign": {"agree": 4, "disagree": 0}, "on_each_pair's_order": {"agree": 6, "disagree": 0}, "mean_difference": 0.145, "mean_absolute_difference_as_percent_of_the_mean_size": 1.3, "mean_absolute_difference_in_changes_between_members_as_percent_of_their_mean_size": 5.6}}}, {"quantity": "the threshold at 0 K of dissociative attachment, with the electron on what remains, in eV", "methods_and_checks": ["A threshold is the least energy that an electron has to bring for the parts at rest, with no barrier or resonance calculated, and a negative one means that the step gives out energy. Single points in PySCF, in a triple-zeta basis with diffuse functions (quadruple zeta for CCSD(T)), on ωB97X-D3(BJ) structures, with a shared spin–orbit shift and, unless the value is vertical, zero-point energy. A member may never have been made. Each ion has the lowest form that any start reached. Other isomers weren't searched for, and may lie lower. Thresholds of attachment aren't checked against measurements."], "members": [{"member": "e⁻ + SiH2(iBu) → SiH2⁻ + iBu (X = H)", "ωB97M-V": 1.55, "PBE0-D3(BJ)": 1.54, "r²SCAN-D4": 1.4, "B2GP-PLYP-D3(BJ)": 1.64, "CCSD(T)": 1.55}, {"member": "e⁻ + SiMe2(iBu) → SiMe2⁻ + iBu (X = Me)", "ωB97M-V": 2.13, "PBE0-D3(BJ)": 2.14, "r²SCAN-D4": 2.0, "B2GP-PLYP-D3(BJ)": 2.18, "CCSD(T)": 2.11}, {"member": "e⁻ + Si(iBu)F2 → SiF2⁻ + iBu (X = F)", "ωB97M-V": 1.3, "PBE0-D3(BJ)": 1.34, "r²SCAN-D4": 1.28, "B2GP-PLYP-D3(BJ)": 1.4, "CCSD(T)": 1.38}, {"member": "e⁻ + Si(iBu)Cl2 → SiCl2⁻ + iBu (X = Cl)", "ωB97M-V": 0.74, "PBE0-D3(BJ)": 0.77, "r²SCAN-D4": 0.68, "B2GP-PLYP-D3(BJ)": 0.81, "CCSD(T)": 0.78}], "agreement": {"margin": 0.05, "all methods": {"on_each_member's_sign": {"agree": 4, "disagree": 0}, "on_each_pair's_order": {"agree": 6, "disagree": 0}}, "PBE0-D3(BJ) against ωB97M-V": {"on_each_member's_sign": {"agree": 4, "disagree": 0}, "on_each_pair's_order": {"agree": 6, "disagree": 0}, "mean_difference": 0.0175, "mean_absolute_difference_as_percent_of_the_mean_size": 1.6, "mean_absolute_difference_in_changes_between_members_as_percent_of_their_mean_size": 3.8}, "r²SCAN-D4 against ωB97M-V": {"on_each_member's_sign": {"agree": 4, "disagree": 0}, "on_each_pair's_order": {"agree": 6, "disagree": 0}, "mean_difference": -0.09, "mean_absolute_difference_as_percent_of_the_mean_size": 6.3, "mean_absolute_difference_in_changes_between_members_as_percent_of_their_mean_size": 10.4}, "B2GP-PLYP-D3(BJ) against ωB97M-V": {"on_each_member's_sign": {"agree": 4, "disagree": 0}, "on_each_pair's_order": {"agree": 6, "disagree": 0}, "mean_difference": 0.0775, "mean_absolute_difference_as_percent_of_the_mean_size": 5.4, "mean_absolute_difference_in_changes_between_members_as_percent_of_their_mean_size": 3.8}, "CCSD(T) against ωB97M-V": {"on_each_member's_sign": {"agree": 4, "disagree": 0}, "on_each_pair's_order": {"agree": 6, "disagree": 0}, "mean_difference": 0.025, "mean_absolute_difference_as_percent_of_the_mean_size": 2.4, "mean_absolute_difference_in_changes_between_members_as_percent_of_their_mean_size": 7.7}}}]}